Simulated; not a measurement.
{"formula": "K2YbCuCl6", "space_group": "Fm-3m", "property": "optical response and colour of a metal", "method": {"name": "r²SCAN+rVV10", "program": "dft", "known_error": "In our tests on 21 metals, its reflectance near 633 nm missed the measured one by 4 percentage points in the median, but by 19 to 28 in copper, TiN and AuAl₂, and in an earlier test by 38 in VN."}, "notes": ["The spectrum is that of independent particles, without local fields or spin–orbit coupling. The free electrons' damping isn't calculated, but taken as 0.1 eV. The transitions between bands are smeared by 0.1 eV, and their lifetimes, which would smooth peaks and dips, are left out.", "A reflectance is a flat surface's at normal incidence, and the colour is that of its mirror reflection in daylight. They and ε are means over polarisations. The film is free-standing and has that mean ε, and the sunlight is AM1.5G. The sphere is far smaller than the wavelength, and a value for a range is a mean over photon energy.", "These are the figures of the magnetic order that is given, and can change much with that order. The plasma energy and colour can be far off if the moments are false. Correlation, which makes the electrons of a narrow f band heavier, is left out, so the real plasma energies are probably lower. Its magnetic order, with its orbitals, has less symmetry than the structure, and so adds to any difference between polarisations. Domains, or warmth, would average that part out. r²SCAN+rVV10 misplaces the f levels of Yb, so the transitions from or to them are unreliable.", "The lowest plasmon is taken as the first energy at which ε₁ rises through zero with an ε₂ under 2, or under 5 if that zero is sharp. The strongest peak of energy loss can lie far higher.", "The remaining notes are on the crystal's structure and ground state.", "r²SCAN+rVV10 can give a metal moments that are too large, or that the real one lacks, and can choose the wrong order."], "caution": "The crystal's structure or ground state is in some doubt; see the notes after the results.", "values": {"unscreened_plasma_energy_of_free_electrons_eV": 0.75, "lowest_plasmon_eV": 0.73, "interband_onset_eV": null, "width_of_clear_window_above_plasmon_eV": 4.36, "reflectance_percent": {"450 nm": 8, "550 nm": 8, "633 nm": 7, "650 nm": 7}, "permittivity_at_633_nm": {"ε1": 2.9, "ε2": 0.01}, "interband_ε2": {"0.5 eV": 3.2, "0.75 eV": 0.25, "1 eV": 0.02, "1.25 eV": 0.12, "1.5 eV": 0.07, "2 eV": 0.0, "3 eV": 0.09, "5 eV": 0.79}, "colour_CIELAB": {"L*": 33, "a*": -1, "b*": -3, "C*": 3}, "sunlight_absorbed_by_an_opaque_piece_percent": 91, "daylight_through_a_10_nm_film_percent": 98, "width_of_hyperbolic_range_eV": null, "absorption_of_a_small_sphere_in_water_um2_per_um3": {"400 to 700 nm": 0.42, "700 to 1350 nm": 0.39}, "mean_interband_ε2_from_800_to_2500_nm": 0.25}, "structure": {"cell": {"a": 10.095}, "sites": [["K", "8c", 0.25, 0.25, 0.25], ["Yb", "4a", 0, 0, 0], ["Cu", "4b", 0.5, 0.5, 0.5], ["Cl", "24e", 0.2571, 0, 0]], "relaxed_in": "r²SCAN+rVV10", "starting_structure": "a guess, made by putting other elements into another crystal's structure, and relaxing or resizing it with learned potentials"}, "ground_state": {"method": "r²SCAN+rVV10", "program": "dft", "energy_above_hull_meV_per_atom": 31, "magnetic_order": "ferromagnetic", "kind_of_order_is_decided_in_this_method": false}, "notes_on_the_results": {"notes": ["With the transitions between bands, the lowest plasmon lies at 0.73 eV, where the mean ε₁ rises through zero and ε₂, with the free electrons' part, is 0.37.", "Up to 8 eV, the mean ε₂ of the transitions between bands has local peaks of 0.19 at 2.8 eV, 1.1 at 5.2 eV, 2.0 at 5.9 eV and 6.2 at 7.3 eV. It is already over 1 at 0.3 eV, the lowest energy that is looked at, so no onset is given. But it falls under 1 higher up. Counting only energies below 5 eV, it stays there longest from 0.56 eV, and that stretch ends at 5.08 eV. It stays under 1 from the plasmon up to 5.08 eV, which is a clear window of 4.36 eV.", "Between 0.5 and 5 eV, a small sphere of it in water absorbs with its most prominent peak at 0.55 eV, where its cross-section for each volume is 48 μm² per μm³ and ε is −3.5 + 0.89i for the polarisation that absorbs most. The sphere's plasmon needs ε₁ near −3.5 and a small ε₂.", "From 0.3 eV, the lowest energy that is looked at, to 0.36 eV, ε₁ is negative for one polarisation and positive for another. But to count as hyperbolic it has to be larger in size than ε₂ in both, and no such range is 0.05 eV wide. Within that stretch it comes nearest at 0.30 eV, where ε is −5.6 + 17i at 35° from a and 3.3 + 14i at 55° from b.", "The order of its spins splits polarisations that the structure makes alike, so its contrast between polarisations and any hyperbolic range may owe something to that order, and aren't given as values.", "The remaining notes are on the crystal's structure and ground state.", "r²SCAN binds trivalent Yb too weakly, by about 0.6 eV for each Yb atom beyond its usual error, and divalent YbCl₂ by 0.4, in our tests against measurement. It also puts Yb's filled 4f levels too high, which narrows the gap of a compound of divalent Yb or closes it. r²SCAN binds monovalent Cu in halides too weakly against divalent Cu and the metal, by 0.3 to 0.5 eV for each Cu atom in our tests against measurement. So it makes the real CuCl, CuBr and CuI unstable, and halides with less Cu too stable.", "The magnetic order is undecided, since the lowest states are too close to rank with confidence.", "A distortion to a lower symmetry strains the crystal by up to 0.5% and shifts atoms by up to 0.03 Å, which is averaged out in the structure that is given.", "With an open 4f shell on Yb, the crystal may really have a gap: in our tests r²SCAN left none in NaYbS₂, to which HSE06 gave 2.2 eV."]}, "run_times": {"this_property": ["r²SCAN+rVV10 single point with independent-particle optics (10 atoms, 7×7×7 k-mesh, 76 empty bands, k·p interpolation between the k-points, spin-polarised): 12 min on 16 vCPUs (Intel Xeon)."]}}